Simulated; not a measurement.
{"formula": "Y3AsS2", "space_group": "Immm", "property": "optical response and colour of a metal", "method": {"name": "r²SCAN", "program": "dft", "known_error": "In our tests on 21 metals, its reflectance near 633 nm missed the measured one by 4 percentage points in the median, but by 19 to 28 in copper, TiN and AuAl₂, and in an earlier test by 38 in VN."}, "notes": ["The spectrum is that of independent particles, without local fields or spin–orbit coupling. The free electrons' damping isn't calculated, but taken as 0.1 eV. The transitions between bands are smeared by 0.1 eV, and their lifetimes, which would smooth peaks and dips, are left out.", "A reflectance is a flat surface's at normal incidence, and the colour is that of its mirror reflection in daylight. They and ε are means over polarisations. The film is free-standing and has that mean ε, and the sunlight is AM1.5G. The sphere is far smaller than the wavelength, and a value for a range is a mean over photon energy. The dip is the lowest clear local minimum from 390 to 750 nm, and its place is only rough.", "The lowest plasmon is taken as the first energy at which ε₁ rises through zero with an ε₂ under 2, or under 5 if that zero is sharp. The strongest peak of energy loss can lie far higher."], "values": {"unscreened_plasma_energy_of_free_electrons_eV": 5.58, "least_unscreened_plasma_energy_over_polarisations_eV": 5.42, "polarisation_of_plasmon_and_onset": "none, as they are those of the mean ε", "lowest_plasmon_eV": 2.1, "interband_onset_eV": null, "width_of_clear_window_above_plasmon_eV": 0.12, "reflectance_percent": {"450 nm": 16, "550 nm": 7, "633 nm": 53, "650 nm": 62}, "permittivity_at_633_nm": {"ε1": -1.5, "ε2": 1.1}, "dip_in_reflectance": {"wavelength_nm": 550, "reflectance_percent": 6}, "interband_ε2": {"0.5 eV": 10, "0.75 eV": 2.9, "1 eV": 1.3, "1.25 eV": 0.8, "1.5 eV": 0.68, "2 eV": 0.7, "3 eV": 3.1, "5 eV": 6.5}, "plasmonic_quality_−ε1/ε2_at_633_nm": 1.3, "colour_CIELAB": {"L*": 45, "a*": 48, "b*": -1, "C*": 48}, "sunlight_absorbed_by_an_opaque_piece_percent": 40, "daylight_through_a_10_nm_film_percent": 86, "width_of_hyperbolic_range_eV": 0.0, "absorption_of_a_small_sphere_in_water_um2_per_um3": {"400 to 700 nm": 26, "700 to 1350 nm": 19}, "mean_interband_ε2_from_800_to_2500_nm": 2.3}, "structure": {"cell": {"a": 3.99, "b": 5.634, "c": 11.921}, "sites": [["Y", "2a", 0, 0, 0], ["Y", "4i", 0, 0, 0.3323], ["As", "2d", 0.5, 0, 0.5], ["S", "4j", 0.5, 0, 0.1664]], "relaxed_in": "r²SCAN", "starting_structure": "a calculated one from the Alexandria database"}, "ground_state": {"method": "r²SCAN", "program": "dft", "energy_above_hull_meV_per_atom": 0, "magnetic_order": "none"}, "notes_on_the_results": {"notes": ["The free electrons' plasma energy is 5.58 eV (5.5 along a, 5.8 along b and 5.4 along c). With the transitions between bands, the lowest plasmon lies at 2.10 eV, where the mean ε₁ rises through zero and ε₂, with the free electrons' part, is 1.1. By axis, the lowest plasmons are: 2.08 eV along a, 2.08 eV along b and 2.14 eV along c.", "Up to 8 eV, the mean ε₂ of the transitions between bands has a local peak of 7.8 at 6.6 eV. It is already over 1 at 0.3 eV, the lowest energy that is looked at, so no onset is given. But it falls under 1 higher up. Counting only energies below 5 eV, it stays there longest from 1.12 eV, and that stretch ends at 2.22 eV. It stays under 1 from the plasmon up to 2.22 eV, which is a clear window of 0.12 eV.", "At 633 nm, depending on the polarisation, it reflects 52% along a, 50% along b and 57% along c, a contrast of 7 points.", "Between 0.5 and 5 eV, a small sphere of it in water absorbs with its most prominent peak at 1.79 eV, where its cross-section for each volume is 155 μm² per μm³ and ε is −3.4 + 1.2i for the polarisation that absorbs most. The sphere's plasmon needs ε₁ near −3.5 and a small ε₂.", "From 7.32 eV to 7.92 eV, ε₁ is negative for one polarisation and positive for another, and that is the widest of several such stretches. But to count as hyperbolic it has to be larger in size than ε₂ in both, and no such range is 0.05 eV wide. Within that stretch it comes nearest at 7.47 eV, where ε is −0.45 + 6.9i along a, −0.20 + 6.5i along b and 0.44 + 6.6i along c."]}, "run_times": {"this_property": ["r²SCAN single point with independent-particle optics (6 atoms, 480 k-points, 54 empty bands, k·p interpolation between the k-points): 20 min on 4 vCPUs (AMD EPYC)."]}}